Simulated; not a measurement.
{"formula": "YMgIr2Ga2", "space_group": "P-3m1", "property": "Mössbauer parameters", "of": {"nucleus": "193Ir"}, "method": {"name": "r²SCAN", "program": "dft", "known_error": "These runs use's own PAW data, which differ from the ground state's."}, "notes": ["Spin–orbit coupling is left out, which can move the gradients at and beside Ir. In our tests it moved some heavy elements' by next to nothing, and Bi's in Bi₂Se₃ by over half."], "values": {"sites": {"Ir": {"isomer_shift_mm_per_s": 0.4, "quadrupole_splitting_mm_per_s": 1.86, "Vzz_1e21_V_per_m2": 12.1, "asymmetry": 0, "Vzz_axis": "along c (towards a neighbouring Ga)"}}}, "structure": {"cell": {"a": 4.316, "c": 6.544}, "sites": [["Y", "1a", 0, 0, 0], ["Mg", "1b", 0, 0, 0.5], ["Ir", "2d", "1/3", "2/3", 0.3224], ["Ga", "2d", "1/3", "2/3", 0.7197]], "relaxed_in": "r²SCAN", "starting_structure": "a calculated one from the Alexandria database"}, "ground_state": {"method": "r²SCAN", "program": "dft", "energy_above_hull_meV_per_atom": 18, "magnetic_order": "none"}, "notes_on_the_results": {"notes": ["The parameters are for atoms at rest. Velocities are for the γ ray of 73 keV. The splitting has the sign of eQVzz, for the ground level's tabulated quadrupole moment Q of +751 mb (Stone, IAEA, INDC(NDS)-0833, 2021).", "By Löwdin's projections in the DFT code, Ir's d orbitals hold 8.28 electrons, and dxy + dx²−y² − (dxz + dyz)/2 − dz² is +0.09, with z along the axis of Vzz. These counts move charge from anions to cations, so they compare only between sites with like neighbours, and to about 0.03 electron. A positive imbalance makes Vzz more positive, but uneven p orbitals, which aren't counted, often outweigh it.", "The isomer shift is against Ir metal, from the density at the nucleus by a straight line that is fitted to the measured shifts of 7 sites. So few sites make the known error itself unsure, and five of them are complex ions, which we calculated in salts of our own choice."]}, "run_times": {"this_property": ["r²SCAN single point with electric field gradients (6 atoms, 4,500 k-points): 3.7 min on 4 vCPUs (Intel Xeon).", "r²SCAN single point with electric field gradients on a coarser k-mesh as a check (6 atoms, 2,250 k-points): 73 s on 4 vCPUs (Intel Xeon).", "r²SCAN single point (6 atoms, 972 k-points): 17 s on 4 vCPUs (AMD EPYC).", "Together these used 21 vCPU-minutes."]}}